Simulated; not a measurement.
{"formula": "TlCrGeSe3", "space_group": "P2_1/m", "property": "effective masses", "method": {"name": "r²SCAN+rVV10 without spin–orbit coupling or phonons, as the bare bands' conductivity masses, averaged over each edge's carriers at 300 K", "program": "The DFT code and BoltzTraP2 26.3.1", "known_error": "We have no test on magnets, whose masses depend strongly on the functional."}, "notes": ["A carrier's mass is the harmonic mean over directions.", "The distance to the next band is the least at one k-point, among the states within 0.1 eV of the edge.", "A density-of-states mass is that of one band with both spins which would hold as many carriers.", "The moments are held in their order, which a real crystal may have lost at 300 K. Another order, even of nearly the same energy, can halve or double a heavy mass.", "Coordinates of k are in the reciprocal axes of the conventional cell.", "The remaining notes are on the crystal's structure and ground state.", "r²SCAN+rVV10 can choose the wrong magnetic order, or give one to a crystal that really has none."], "caution": "Some of these results are doubtful; see the notes after them.", "structure": {"cell": {"a": 8.213, "b": 3.749, "c": 10.143, "beta": 108.67}, "sites": [["Tl", "2e", 0.2237, 0.25, 0.2626], ["Cr", "2e", 0.631, 0.25, 0.1547], ["Ge", "2e", 0.1325, 0.25, 0.5539], ["Se", "2e", 0.1424, 0.25, 0.7984], ["Se", "2e", 0.5924, 0.25, 0.8996], ["Se", "2e", 0.6469, 0.25, 0.4141]], "relaxed_in": "r²SCAN+rVV10", "starting_structure": "a calculated one from the Open Quantum Materials Database"}, "values": {"electron_mass_mₑ": 0.57, "electron_masses_by_direction_mₑ": {"at 2° from c": 0.35, "along b": 0.59, "at 2° from the normal to the bc plane": 1.4}, "electron_density_of_states_mass_mₑ": 1.2, "effective_density_of_conduction_states_at_300_K_per_cm3": 3.4e+19, "conduction_bottom_at": "near k = (0.27, 0.45, 0.02)", "distance_to_the_next_conduction_band_of_its_spin_eV": 0.0, "distance_to_the_conduction_bottom_of_the_other_spin_eV": 0.71, "hole_mass_mₑ": 0.38, "hole_masses_by_direction_mₑ": {"along b": 0.2, "at 2° from a": 0.37, "at 2° from the normal to the ab plane": 6.9}, "hole_density_of_states_mass_mₑ": 0.94, "effective_density_of_valence_states_at_300_K_per_cm3": 2.3e+19, "valence_top_at": "near k = (0.46, 0.11, −0.13)", "distance_to_the_next_valence_band_of_its_spin_eV": 0.51, "distance_to_the_valence_top_of_the_other_spin_eV": 0.16}, "ground_state": {"method": "r²SCAN+rVV10", "program": "dft", "energy_above_hull_meV_per_atom": 13, "magnetic_order": "ferromagnetic"}, "notes_on_the_results": {"notes": ["Spin–orbit coupling, which is left out, takes much of r²SCAN+rVV10's gap, so the real masses may be far from these, and even several times lighter.", "The gap of these bands, 0.12 eV, is well under HSE06's, 0.38, but HSE06 can overstate the gaps of such compounds, so either may be the nearer.", "The real crystal may be a metal, without these band edges.", "The remaining notes are on the crystal's structure and ground state.", "Calculated moments can open a gap as narrow as this crystal's in one that is really a metal, as r²SCAN's do in TaSe₂, though a real gap may also be wider."]}, "run_times": {"this_property": ["r²SCAN+rVV10 single point with band energies, 7 runs (12 atoms, 144 k-points, spin-polarised): from 23 s (bands at 176 k-points) to 85 s (bands at 266 k-points) on 16 vCPUs, summing to 4.7 min.", "BoltzTraP2, band interpolation and Boltzmann transport (12 atoms, 4 bands, 699 irreducible k-points): 23 s on 4 vCPUs (AMD EPYC).", "Together these used 77 vCPU-minutes."]}}